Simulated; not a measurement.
{"formula": "SrSbAs", "space_group": "Cmm2", "property": "electric field gradients and quadrupole couplings", "method": {"name": "r²SCAN+rVV10", "program": "dft", "known_error": "In our tests on 74 crystals, 83 quadrupole couplings of various elements lay typically 10% from the measured ones, and within 25% four times in five, though small ones can be far off."}, "notes": ["The gradients are for atoms at rest. Vzz is the tensor's principal value of largest size. A coupling is the size of eQVzz/h, for the isotope's tabulated quadrupole moment Q (Stone, IAEA, INDC(NDS)-0833, 2021). A site's number counts its element's sites in the structure's order.", "Spin–orbit coupling is left out, which can move the gradients at and beside Sb. In our tests it moved some heavy elements' by next to nothing, and Bi's in Bi₂Se₃ by over half."], "caution": "Some of these results are doubtful; see the notes after them.", "structure": {"cell": {"a": 4.29, "b": 18.147, "c": 4.433}, "sites": [["Sr", "4e", 0, 0.1504, 0], ["Sb", "2a", 0, 0, 0.4959], ["Sb", "2b", 0, 0.5, 0.0546], ["As", "4e", 0, 0.2871, 0.4996]], "relaxed_in": "r²SCAN+rVV10", "starting_structure": "a calculated one from the Alexandria database"}, "values": {"sites": {"Sr": {"Vzz_1e21_V_per_m2": 0.38, "asymmetry": 0.41, "isotope": "87Sr", "quadrupole_coupling_size_MHz": 2.77, "highest_NQR_line_MHz": 0.455}, "Sb1": {"Vzz_1e21_V_per_m2": -37.5, "asymmetry": 0.22, "isotope": "121Sb", "quadrupole_coupling_size_MHz": 492, "highest_NQR_line_MHz": 146}, "Sb2": {"Vzz_1e21_V_per_m2": -39.8, "asymmetry": 0.03, "isotope": "121Sb", "quadrupole_coupling_size_MHz": 523, "highest_NQR_line_MHz": 157}, "As": {"Vzz_1e21_V_per_m2": 25.0, "asymmetry": 0.6, "Vzz_axis": "along a", "isotope": "75As", "quadrupole_coupling_size_MHz": 188, "highest_NQR_line_MHz": 99.5}}}, "ground_state": {"method": "r²SCAN+rVV10", "program": "dft", "energy_above_hull_meV_per_atom": 6, "magnetic_order": "none"}, "notes_on_the_results": {"notes": ["By Löwdin's projections, As's p orbital along the axis of Vzz holds 0.91 electrons, and the two across it 1.31 each on average. These counts move charge from anions to cations, so they compare only between sites with like neighbours, and to about 0.03 electron. In our tests such counts followed large changes of a gradient, but not always those of about 10%.", "At Sr, Sb1 and Sb2, a coarser mesh of k-points may change the gradient by up to a quarter, or by 0.04 × 10²¹ V/m² where it is small.", "The remaining notes are on the crystal's structure and ground state.", "The crystal lies 6 meV per atom above another structure of this formula, one from Alexandria in space group P2_1/m."]}, "run_times": {"this_property": ["r²SCAN+rVV10 single point with electric field gradients, 2 runs (6 atoms): 14 s (1,050 k-points) and 19 s (2,520 k-points) on 16 vCPUs.", "r²SCAN+rVV10 single point (6 atoms, 540 k-points): 84 s on 4 vCPUs (Intel Xeon).", "Together these used 14 vCPU-minutes."]}}